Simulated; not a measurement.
{"material": "amorphous Sb₉Te₅₄Se₃₇", "family": "infrared chalcogenide glasses", "design": {"base": "Te", "second": "Se", "second_percent": 37, "third": "Sb", "third_percent": 9, "fourth": null, "fourth_percent": 0}, "nominal_atomic_percent": {"Sb": 9.0, "Se": 37.0, "Te": 54.0}, "method": "One cell of this glass, which learned potentials quenched from the melt and DFT then relaxed. One cell's values scatter about the glass's. The melts were cooled under a load, which was chosen to bring six trial glasses near their measured densities. So fast a quench leaves more disorder than a real glass has, and the composition may really crystallise or unmix. VASP then calculated the cells in r²SCAN+rVV10 at one k-point, without spin. A cell counts as relaxed if no force is over 0.15 eV/Å. A learned potential proposes how the ions follow a strain or a field, and directions in which it slides are pinned. That can leave one cell's modulus a fifth too high. The moduli are Voigt's averages, an upper bound. Neighbours are counted within 0.4 Å of the sum of their covalent radii but not across four-membered rings, and their means are over the atoms. The mean bond length averages each kind of bond's median. The formation energy is from the elements' crystals and molecules, whose runs had their own cutoff and k-meshes, with no correction. The electrons' responses are plain r²SCAN's. The spectrum is of independent electrons on a finer mesh, with the empty bands raised by HSE06's shift. Tauc's line is fitted where α is 100,000 to 400,000 per cm. The index is at 1550 nm, from that spectrum alone. The index leaves out the defects' absorption, below the Tauc gap or under 0.25 eV in r²SCAN. A nearly gapless cell's index can be a fifth from the others'.", "check_against_measurements": {"summary": "Against measurements on chalcogenide films and glasses, this method's mean error, and its root-mean-square error in a change, were: density 3% low and 4% (32 cases, and 1 with no value); Young's modulus 14% low and 20% (32 cases); index 7% high and 11% (18 cases); dielectric constant κ 4% high and 24% (8 cases, and 2 with no value); Tauc gap 22% low and 29% (27 cases). Over amorphous materials of all sorts, they were 1% high and 2% for 50 bond lengths, and 1% high and 13% for 53 coordination numbers. Between like materials the Tauc gap did no better than predicting no change. There were too few cases to judge dielectric constant κ. No formation energy or thermal conductivity was compared.", "properties": {"density": {"bar": "met", "least_change_taken_as_resolved": "10%"}, "Young's modulus": {"bar": "missed, with an error in a change of 20%, against a bar of 13% and 44% for predicting no change", "least_change_taken_as_resolved": "22%"}, "refractive index": {"bar": "missed, with an error in a change of 11%, against a bar of 3.5% and 22% for predicting no change", "least_change_taken_as_resolved": "13%"}, "mean bond length": {"bar": "missed, with an error in a change of 2.7% among films, against a bar of 2% and 22% for predicting no change", "least_change_taken_as_resolved": "4%"}, "mean coordination number": {"bar": "missed, with an error in a change of 13% (15% among films), against a bar of 10% and 69% for predicting no change", "least_change_taken_as_resolved": "17%"}}, "failed": {"Tauc gap, between like materials": "an error in a change of 29%, against a bar of 9% and 24% for predicting no change"}}, "atoms_in_the_cell": {"Sb": 10, "Se": 37, "Te": 54}, "density_g_per_cm3": 5.357, "youngs_modulus_gpa": 16.4, "mean_coordination": 2.277, "mean_bond_length_angstrom": 2.69, "formation_energy_ev_per_atom": 0.051, "bulk_modulus_gpa": 14.559, "shear_modulus_gpa": 6.249, "failures": [], "structure_from_the_learned_potential": {"cubic_cell_side_angstrom": 14.953, "positions_angstrom": {"Sb": [[7.572, 6.107, 4.711], [6.982, 9.775, 6.62], [6.365, 1.637, 4.079], [6.826, 6.411, 8.599], [11.385, 13.245, 9.912], [6.525, 6.614, 13.012], [13.525, 0.316, 6.422], [3.955, 7.561, 5.7], [14.76, 6.699, 8.144], [8.843, 0.852, 11.339]], "Se": [[10.404, 7.662, 3.953], [12.918, 11.804, 2.469], [1.579, 1.59, 1.273], [1.51, 8.95, 8.798], [13.228, 12.779, 7.364], [8.609, 7.314, 6.88], [0.92, 0.007, 5.324], [8.57, 3.785, 5.294], [5.82, 8.97, 4.41], [1.364, 9.65, 11.044], [0.599, 7.586, 5.856], [11.117, 11.009, 5.729], [5.417, 5.41, 6.044], [12.138, 7.513, 7.247], [0.726, 12.807, 12.743], [13.056, 0.164, 10.832], [5.394, 8.632, 8.371], [12.244, 14.445, 4.259], [12.133, 10.528, 11.902], [14.928, 12.666, 9.002], [4.248, 6.083, 14.555], [3.821, 1.834, 4.304], [6.332, 4.467, 2.38], [8.461, 7.25, 10.699], [4.801, 5.801, 11.083], [2.986, 6.588, 3.325], [9.591, 14.878, 8.92], [8.579, 3.561, 10.803], [5.034, 11.657, 6.42], [12.609, 6.232, 0.863], [8.529, 13.216, 4.435], [6.169, 0.309, 10.954], [8.117, 1.717, 14.414], [3.338, 13.495, 0.852], [0.58, 6.301, 13.218], [6.879, 0.462, 6.392], [13.729, 2.268, 3.984]], "Te": [[8.363, 9.834, 10.874], [13.706, 10.361, 0.526], [14.747, 13.581, 2.225], [13.152, 12.835, 13.55], [2.858, 14.41, 6.946], [5.181, 6.679, 1.917], [0.454, 2.016, 9.122], [2.616, 0.396, 10.032], [9.315, 12.869, 12.033], [5.665, 13.158, 8.376], [13.716, 8.505, 12.492], [2.468, 11.602, 14.207], [0.859, 8.829, 1.883], [2.433, 0.601, 12.826], [4.064, 12.061, 10.442], [5.505, 3.378, 11.616], [3.88, 12.051, 2.918], [10.143, 13.032, 14.632], [12.174, 9.262, 9.425], [9.567, 10.103, 3.956], [11.487, 2.242, 10.773], [12.805, 7.994, 3.075], [2.573, 5.573, 8.248], [11.402, 3.362, 4.582], [9.992, 0.575, 4.908], [7.575, 11.42, 0.499], [1.516, 10.732, 3.748], [3.5, 3.077, 13.536], [5.688, 13.202, 12.403], [5.12, 9.929, 0.418], [14.681, 2.503, 12.969], [2.565, 8.032, 12.685], [9.253, 1.255, 1.837], [0.317, 3.835, 1.042], [13.38, 0.129, 0.368], [8.326, 7.094, 0.651], [1.932, 3.192, 7.06], [6.118, 2.257, 8.008], [8.752, 4.21, 14.226], [3.939, 2.585, 1.781], [5.522, 9.304, 12.687], [6.775, 14.006, 2.742], [11.973, 3.231, 13.325], [13.593, 9.41, 5.59], [9.521, 9.421, 14.739], [9.838, 10.487, 8.553], [11.547, 7.129, 13.714], [8.649, 3.626, 8.103], [13.454, 4.085, 7.472], [0.262, 4.354, 3.763], [11.376, 5.331, 8.786], [0.584, 4.527, 11.27], [10.361, 3.854, 1.825], [2.001, 11.746, 7.699]]}}, "structure_relaxed_by_dft": {"cubic_cell_side_angstrom": 15.064, "positions_angstrom": {"Sb": [[7.549, 6.176, 4.736], [6.979, 9.911, 6.594], [6.296, 1.734, 4.175], [6.781, 6.556, 8.6], [11.174, 13.212, 10.026], [6.557, 6.695, 13.143], [13.556, 0.245, 6.577], [3.914, 7.754, 5.551], [0.042, 6.737, 8.165], [8.848, 0.721, 11.459]], "Se": [[10.64, 7.509, 4.069], [12.968, 11.859, 2.669], [1.639, 1.486, 1.294], [1.381, 8.948, 8.783], [13.355, 12.805, 7.346], [8.551, 7.48, 6.911], [0.886, 0.202, 5.425], [8.607, 3.94, 5.452], [5.839, 9.116, 4.356], [1.207, 9.72, 11.007], [0.559, 7.535, 5.792], [11.24, 10.993, 5.712], [5.332, 5.571, 6.006], [12.245, 7.723, 7.401], [1.091, 12.784, 12.897], [13.008, 14.889, 11.05], [5.326, 8.828, 8.317], [12.294, 14.743, 4.307], [11.979, 10.547, 12.296], [15.063, 12.715, 8.982], [4.363, 6.208, 14.676], [3.762, 1.935, 4.328], [6.283, 4.552, 2.502], [8.475, 7.333, 10.654], [4.927, 5.803, 11.295], [2.984, 6.875, 3.145], [9.63, 14.978, 8.969], [8.633, 3.422, 10.987], [5.131, 11.945, 6.441], [12.747, 6.109, 0.868], [8.586, 13.571, 4.515], [6.226, 0.301, 10.923], [8.126, 1.769, 14.282], [3.193, 13.536, 1.019], [0.62, 6.298, 13.118], [6.842, 0.648, 6.542], [13.838, 2.592, 4.181]], "Te": [[8.265, 9.876, 10.768], [13.572, 10.334, 0.719], [14.835, 13.579, 2.399], [13.297, 12.654, 13.699], [2.869, 14.497, 6.877], [5.334, 6.818, 1.885], [0.525, 1.864, 9.182], [2.712, 0.427, 10.128], [9.287, 12.793, 12.29], [5.933, 13.35, 8.426], [13.653, 8.562, 12.604], [2.968, 11.711, 14.155], [1.038, 9.128, 1.845], [2.473, 0.704, 12.948], [4.896, 11.658, 10.428], [5.677, 3.421, 11.916], [3.904, 12.299, 3.103], [10.83, 13.776, 14.483], [12.027, 9.345, 9.418], [9.779, 9.92, 3.932], [11.531, 1.956, 10.987], [12.976, 7.87, 3.095], [2.657, 5.464, 8.308], [11.572, 3.703, 4.848], [10.03, 0.803, 4.84], [8.09, 11.157, 0.857], [1.552, 10.849, 3.905], [3.484, 3.216, 13.684], [5.206, 13.544, 12.437], [5.541, 10.125, 0.563], [14.819, 2.411, 12.946], [2.418, 8.054, 12.551], [9.233, 1.218, 1.476], [0.311, 3.687, 0.988], [13.537, 15.046, 0.438], [8.522, 7.135, 1.002], [1.801, 3.17, 7.07], [6.016, 2.477, 8.093], [8.69, 4.629, 14.662], [3.94, 2.672, 1.75], [5.737, 9.449, 12.961], [6.826, 14.233, 2.802], [12.081, 2.903, 13.504], [13.64, 9.437, 5.639], [9.787, 9.168, 14.609], [9.742, 10.64, 8.473], [11.712, 6.815, 13.721], [8.561, 3.69, 8.297], [12.899, 4.012, 7.416], [0.438, 4.473, 3.632], [11.307, 5.536, 8.981], [0.617, 4.395, 11.195], [10.524, 3.715, 1.559], [2.027, 11.955, 7.599]]}}, "run_times": ["melt and quench on a learned NEP in LAMMPS, and an anneal on PET-MAD-S 1.6, 6 runs (96 to 102 atoms): 978 to 1,250 s each on 4 vCPUs (AMD EPYC, Intel Xeon).", "r²SCAN+rVV10 relaxation in VASP, 6 runs (96 to 102 atoms): 866 to 2,970 s each on 16 vCPUs (AMD EPYC, Intel Xeon).", "r²SCAN response to a field in VASP, with no result, 3 runs: 68 to 146 s each on 16 vCPUs (AMD EPYC).", "r²SCAN+rVV10 elastic constants in VASP, with no result: 1,690 s on 16 vCPUs (AMD EPYC).", "HSE06 levels in VASP, 4 runs (96 to 102 atoms): 196 to 264 s each on 16 vCPUs (AMD EPYC, Intel Xeon).", "r²SCAN optical spectrum in VASP, 4 runs (96 to 102 atoms): 429 to 813 s each on 16 vCPUs (AMD EPYC, Intel Xeon).", "r²SCAN response to a field in VASP (102 atoms): 5,965 s on 16 vCPUs (AMD EPYC).", "r²SCAN+rVV10 elastic constants in VASP, 5 runs (96 to 102 atoms): 1,159 to 3,116 s each on 16 vCPUs (AMD EPYC)."]}